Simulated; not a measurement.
{"formula": "La2SnSe4", "space_group": "C2/m", "property": "band gap under pressure", "method": {"name": "r²SCAN+rVV10, from cells of slightly less and more volume with the shape and atoms relaxed, at 0 K", "program": "dft", "known_error": "In our tests of r²SCAN on nine mostly stiff crystals without moments, the gap's dE/d ln V was on average 1.0 eV from the measured one and its dE/dP 7 meV per GPa, though a soft crystal's error per GPa can be many times that."}, "notes": ["The slopes leave out spin–orbit coupling, which can change them.", "The remaining notes are on the crystal's structure and ground state.", "The gap in r²SCAN+rVV10 is typically 20 to 30% too narrow, by our tests."], "caution": "Some of these results are doubtful; see the notes after them.", "values": {"gap_slope_with_pressure_meV_per_GPa": null, "gap_slope_with_log_volume_eV": null, "least_direct_gap_slope_with_log_volume_eV": 3.85, "hydrostatic_bulk_modulus_GPa": 35.4}, "structure": {"cell": {"a": 15.11, "b": 4.352, "c": 7.679, "beta": 117.2}, "sites": [["La", "4i", 0.2826, 0, 0.2888], ["Sn", "2a", 0, 0, 0], ["Se", "4i", 0.1224, 0, 0.4307], ["Se", "4i", 0.3574, 0, 0.99]], "relaxed_in": "r²SCAN+rVV10", "starting_structure": "a calculated one from the Alexandria database"}, "ground_state": {"method": "r²SCAN+rVV10", "program": "dft", "energy_above_hull_meV_per_atom": 146, "band_gap_eV": 1.27, "band_gap_with_spin_orbit_eV": 1.24, "magnetic_order": "none"}, "notes_on_the_results": {"notes": ["With 2% less and more volume (steps of 0.02 in ln V), and the shape and atoms relaxed, the pressure changes by +0.72 and −0.69 GPa, which is a bulk modulus of 35.4 GPa. Each 1% of volume changes a by 0.76%, b by 0.15% and c by 0.14%, and the angles too.", "The r²SCAN+rVV10 gap changes by −101 meV when squeezed and by +74 meV when stretched. Those make no single slope. The squeezed side alone gives a dE/d ln V of 5.04 eV and the stretched side 3.70, and neither counts as a result.", "The least direct gap changes by −77 meV when squeezed and by +77 meV when stretched, so its dE/d ln V is 3.85 eV and its dE/dP is −109.0 meV per GPa.", "The remaining notes are on the crystal's structure and ground state.", "Another structure of this formula, one built by analogy in space group I-42d, lies 106 meV per atom below the crystal."]}, "run_times": {"this_property": ["r²SCAN+rVV10 relaxation in a fixed cell, 7 runs (7 atoms, 200 k-points): from 9 s (2 steps) to 16 s (3 steps) on 16 vCPUs, summing to 86 s.", "r²SCAN+rVV10 single point with band energies, 3 runs (7 atoms, 48 k-points, bands at 35 k-points): 14 to 15 s each on 4 vCPUs (Intel Xeon), summing to 43 s.", "Together these used 26 vCPU-minutes."]}}